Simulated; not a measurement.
{"material": "amorphous La₅₅Si₄₅ oxynitride with 29% N", "family": "silicate, aluminate and oxynitride glasses", "design": {"Al": 0, "Mg": 0, "Sr": 0, "La": 55, "Y": 0, "Sc": 0, "Ta": 0, "Ti": 0, "nitrogen": 29}, "nominal_atomic_percent": {"La": 21.94, "Si": 17.95, "O": 42.67, "N": 17.43}, "method": "A learned potential (a NEP fitted to r²SCAN) cooled 16 melts of about 401 atoms from 3737 K at 7 K/ps in LAMMPS. Anions were kept from pairing in the melts, and any percentage of N in the name is of the anions. The densities and neighbours are the potential's, at 300 K, over the 16 that stayed amorphous. The mean coordination counts the anions around a cation, which lie within 3.2 Å of La and 2.1 Å of Si, or 0.1 Å more for nitrogen. The neighbours are counted in the same way. The rest are means over small cells, which the potential quenched faster. r²SCAN in the DFT code relaxed the atoms without spin, in a cell whose volume the potential had set, and HSE06 was run on the result. A gap lies between a cell's highest filled and lowest empty levels at Γ, so tail and defect states count. The formation energy is from the elements' crystals and O₂ and N₂ molecules, with no correction. The quench is many orders of magnitude faster than any real melt's, and the glass has no hydrogen or pores, so a deposited film may be denser or lighter. This composition may crystallise, unmix or lose nitrogen when it is really melted.", "check_against_measurements": {"summary": "This method's density was compared with 56 measurements on bulk silicate, aluminate and oxynitride glasses, of which 23 were new after the potential's last refit. It was 4% low on average and 11% low at worst, in the only glass with Ta, and a change between two glasses was off by 3.7% (root mean square). Only one glass had Ti, and every one with nitrogen also had Mg, Sr, Sc, Y or La. The number density is the same quantity over the known mean mass, so it has the same errors. No deposited film was compared, and nor was any gap, formation energy or coordination number.", "properties": {"density": {"bar": "met", "least_change_taken_as_resolved": "8%"}, "number density": {"bar": "met", "least_change_taken_as_resolved": "8%"}}}, "density_g_per_cm3": {"mean": 5.004, "standard_error": 0.007}, "atoms_per_nm3": {"mean": 67.29, "standard_error": 0.09}, "mean_coordination": {"mean": 5.722, "standard_error": 0.011}, "formation_energy_ev_per_atom": {"mean": -2.789, "standard_error": 0.009}, "r2scan_gap_ev": {"mean": 3.177, "standard_error": 0.102}, "hse06_gap_ev": {"mean": 4.082, "standard_error": 0.103}, "each_glass_density_g_per_cm3": [5.031, 5.028, 4.996, 4.958, 5.047, 4.975, 5.001, 4.986, 4.992, 4.998, 4.959, 5.001, 5.02, 5.006, 5.021, 5.043], "neighbours": {"La": {"O": {"number": 5.345, "distance_angstrom": 2.568}, "N": {"number": 1.787, "distance_angstrom": 2.693}}, "Si": {"O": {"number": 2.175, "distance_angstrom": 1.659}, "N": {"number": 1.825, "distance_angstrom": 1.72}}}, "small_cells": {"asked": 6, "relaxed": 6, "with_hse06": 6, "whose_relaxation_ended_early": 0, "with_crystalline_order": 0}, "run_times": ["a learned potential's quench at 7 K/ps in LAMMPS, 4 melts to a run, 4 runs (401 atoms): 4,425 to 4,826 s each on 4 vCPUs (AMD EPYC).", "a learned potential's quench of 6 small cells in LAMMPS (80 atoms): 253 s on 4 vCPUs (AMD EPYC).", "r²SCAN relaxation, 6 runs (78 to 83 atoms): 36 to 195 s each on 16 vCPUs (AMD EPYC, Intel Xeon).", "r²SCAN single point, 6 runs (78 to 83 atoms): 7 to 13 s each on 16 vCPUs (AMD EPYC, Intel Xeon).", "HSE06 single point, 6 runs (78 to 83 atoms): 19 to 42 s each on 16 vCPUs (AMD EPYC, Intel Xeon)."]}